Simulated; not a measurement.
{"formula": "Rb3Tl2PuO6", "space_group": "C2/m", "property": "effective masses", "method": {"name": "r²SCAN without spin–orbit coupling or phonons, as the bare bands' conductivity masses, averaged over each edge's carriers at 300 K", "program": "The DFT code and BoltzTraP2 26.3.1", "known_error": "We have no test on magnets or on bands as narrow as its electrons', whose masses depend strongly on the functional, and whose real carriers often hop as small polarons."}, "notes": ["A carrier's mass is the harmonic mean over directions.", "The distance to the next band is the least at one k-point, among the states within 0.1 eV of the edge.", "A density-of-states mass is that of one band with both spins which would hold as many carriers.", "The moments are held in their order, which a real crystal may have lost at 300 K. Another order, even of nearly the same energy, can halve or double a heavy mass.", "Values are capped at 50 mₑ. A heavier mass is only rough, and the interpolation's noise can make it far too light.", "In reality an actinide's 5f bands are much changed by spin–orbit coupling and by correlation, which are left out, so the figures for any edge that is made of them are only a rough guide.", "Coordinates of k are in the reciprocal axes of the conventional cell.", "The remaining notes are on the crystal's structure and ground state.", "A partly filled 5f shell has several states in r²SCAN, and a calculation can end in one that is up to 0.1 eV per atom above the lowest, with another gap and another ranking of the magnetic orders.", "r²SCAN puts the filled 5f levels of plutonium too high and the empty ones too low, so the real gap may be much wider than r²SCAN's, as it was by 1.5 to 2 eV in our tests of three dioxides.", "With spin–orbit coupling a gap in r²SCAN is usually too narrow, so it needn't be nearer the real one than the gap without.", "r²SCAN can choose the wrong magnetic order, or give one to a crystal that really has none."], "caution": "Some of these results are doubtful; see the notes after them.", "structure": {"cell": {"a": 7.029, "b": 11.127, "c": 6.634, "beta": 112.02}, "sites": [["Rb", "2a", 0, 0, 0], ["Rb", "4g", 0, 0.3214, 0], ["Tl", "4h", 0, 0.1773, 0.5], ["Pu", "2d", 0, 0.5, 0.5], ["O", "4i", 0.3483, 0, 0.6885], ["O", "8j", 0.1879, 0.3666, 0.6925]], "relaxed_in": "r²SCAN", "starting_structure": "a calculated one from the Alexandria database"}, "values": {"electron_mass_mₑ": 6.9, "electron_masses_by_direction_mₑ": {"at 4° from a": 3.1, "at 4° from the normal to the ab plane": 9.5, "along b": "over 50"}, "electron_density_of_states_mass_mₑ": 6.5, "effective_density_of_conduction_states_at_300_K_per_cm3": 4.1e+20, "conduction_bottom_at": "zone-boundary point k = (0.5, 0.5, 0)", "distance_to_the_next_conduction_band_of_its_spin_eV": 0.09, "distance_to_the_conduction_bottom_of_the_other_spin_eV": 0.14, "hole_mass_mₑ": 2.4, "hole_masses_by_direction_mₑ": {"along b": 1.8, "along a": 1.8, "normal to the ab plane": 7.2}, "hole_density_of_states_mass_mₑ": 3.8, "effective_density_of_valence_states_at_300_K_per_cm3": 1.9e+20, "valence_top_at": "zone-boundary point k = (0, 1, 0)", "distance_to_the_next_valence_band_of_its_spin_eV": 0.03, "distance_to_the_valence_top_of_the_other_spin_eV": 0.06}, "ground_state": {"method": "r²SCAN", "program": "dft", "energy_above_hull_meV_per_atom": 57, "magnetic_order": "ferromagnetic", "kind_of_order_is_decided_in_this_method": false}, "notes_on_the_results": {"notes": ["Electrons, whose edge lies at the zone-boundary point k = (0.5, 0.5, 0): 3.06 mₑ at 4° from a, 9.49 at 4° from the normal to the ab plane and 200 along b, with a harmonic mean of 6.85. Their density-of-states mass, that of one band with both spins which would hold as many carriers as all their valleys do, is 6.46 mₑ. At the edge's own wavevector, the next band of its spin lies 0.20 eV higher. Among the states within 0.1 eV of the edge, that vertical distance falls to about 0.09 eV. The other spin's edge lies about 0.14 eV higher.", "HSE06 puts the valence top at Γ, so the holes' masses may differ from these.", "The remaining notes are on the crystal's structure and ground state.", "The ground state's moments on plutonium are the spins alone, without the orbital moments that spin–orbit coupling brings. The real moments on plutonium, and their order, may be quite different, or they may vanish.", "The magnetic order is undecided, since the lowest states are too close to rank with confidence."]}, "run_times": {"this_property": ["r²SCAN single point with band energies, 6 runs (12 atoms, 180 k-points, spin-polarised): from 24 s (bands at 1 k-point) to 62 s (bands at 298 k-points) on 16 vCPUs (Intel Xeon), summing to 4.8 min.", "BoltzTraP2, band interpolation and Boltzmann transport (12 atoms, 16 bands, 600 irreducible k-points): 12 s on 4 vCPUs (AMD EPYC).", "Together these used 78 vCPU-minutes."]}}